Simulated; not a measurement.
{"film": "amorphous In–Ga oxide (In:Ga = 1:5)", "defect": "two H in an oxygen vacancy", "method": "Plane-wave PAW DFT in VASP 6.6.1, with the potentials In_d, Ga_d_GW, Zn, O and H, at 450 eV, in a periodic amorphous cell of about 72 metal atoms, made self-consistent at the one k-point (¼, ¼, ¼). Each run begins with a rough one in PBEsol, which in a charged cell gives a BRMIX warning, as it starts from neutral atoms. Every run is a single point at a structure that r²SCAN relaxed in our DFT code, in a cell that a learned potential had quenched. A defect's structure is a minimum from a search about one site. It needn't be the lowest there, nor its charge the stable one. The cell has one defect for about 100 O, and a uniform background cancels any charge. Its O are matched to the perfect film's by the least movement, which also names any vacant site, and a distance from the defect is from the nearest of that site and its H. r²SCAN and LAK are meta-GGAs, and HSE06 is a screened hybrid. A hyperfine coupling, as ESR or ENDOR sees it, is between the cell's one unpaired electron and a nucleus, with the atoms at rest, scalar relativity and no spin–orbit coupling. It has an isotropic (Fermi contact) part and a dipolar one, and its principal values include both. The core's polarisation is included for O, and left out for the metals. The nuclear g-factors are 5.586 for ¹H, −0.758 for ¹⁷O, 1.231 for ¹¹⁵In, 1.344 for ⁶⁹Ga and 0.350 for ⁶⁷Zn, from PySCF's table. An atom's spin is that within its own sphere, so the atoms' spins add up to less than one, and H's small sphere holds only about 37% of a neutral H atom's. The spread is the share of the atoms over which the spin lies, by the participation ratio of their spins' sizes. The pattern's standard deviation is that in field of all the ESR lines together, resolved splittings included, from the couplings of all the cell's In, Ga and H, taken as those isotopes, over all directions, at a g of 2 and in a much greater field. It isn't one line's width, and where one nucleus gives most of it, ESR may see separate lines. In, Ga and Zn count as bonded to O within 2.65, 2.35 and 2.5 Å, and to H within 2.45, 2.2 and 2.25, and H to O within 1.3.", "film's_making": "The film is modelled by 8 cubic, periodic and stoichiometric cells of 180 atoms, with no surface and no hydrogen of their own. A learned potential cooled each from a melt, at 10 K/ps from 1,900 to 700 K, at no pressure. r²SCAN relaxed the cells to zero pressure, though a cube keeps a shear stress of about 1 GPa, and aged them: it put a vacancy (neutral, and +2) or a proton at each O, or a hydride beside each metal atom, relaxed, undid that and relaxed again, and kept any form that was over 0.04 eV lower with no O–O or metal–metal bond. A wider search can still find lower ones. A sputtered or ALD film isn't made so, and its structure may differ.", "known_errors": "Such a form is almost never the stable one, and many sites have none. Of about 2,100, 99% lay over the mean of the two neighbouring charges in HSE06, and a neutral H atom by 1.7 to 3.2 eV. In eight small radicals in r²SCAN, each element's largest principal values were on average within 3% of those of PySCF with all electrons. In another, whose spin lies in a p orbital of O, r²SCAN's isotropic part there was 50% too large, and HSE06's 4%. At a Zn with spin in its d shell, the core's term that is left out can exceed the isotropic coupling. In six defects' cells in r²SCAN, four k-points moved the largest isotropic coupling by at most 3%, though in three the gap closed, so a larger cell, which wasn't tried, might not hold the electron so. LAK's and HSE06's values are at r²SCAN's structure, and would differ at their own. No second code has repeated a film.", "lab_check": "Against the largest principal values at ten nuclei, of interstitial Zn in ZnSe, H in CaF₂, muonium in MgO and the radicals ZnH, GaO and InO, HSE06's median miss was 5%, with eight within 30%, which passes our bars of 15% and three quarters. r²SCAN's was 5%, and LAK's 6%. But the only Ga and In among them, in GaO and InO, were 46 and 68% too small in HSE06, 30 and 44% in r²SCAN, and 10 and 12% in LAK. We found no measured coupling of a vacancy, or in a film.", "series": "Hyperfine couplings: pairs of H in oxygen vacancies in amorphous In–Ga oxide (In:Ga = 1:5)", "cell": {"name": "cell 7, site 94", "atoms_with_no_defect": "In12 Ga60 O108", "side_Å": 12.94, "film's_density_g/cm³": 5.5}, "charge": "+1", "hydrogen_is": "H₂", "metals_about_the_vacant_site_in_the_perfect_film": "Ga3", "atoms_within_4_Å_of_the_defect_or_described_below,_by_their_numbers_in_this_cell,_xyz_in_Å": "the vacant site: -0.21 0.09 -0.12; H 179: 0.00 0.00 0.00; H 180: -0.72 -0.20 -0.47; Ga 37: -1.53 -1.57 -1.39; Ga 16: 1.74 0.57 0.70; Ga 70: -0.95 2.00 0.73; O 133: -0.07 -2.63 -0.97; O 158: 2.25 0.70 -1.15; O 156: 0.79 1.90 1.63; O 94: -2.55 1.71 -0.42; O 177: -0.54 -0.91 -3.05; O 73: -1.77 0.81 1.98; O 163: -0.10 2.75 -0.78; O 84: -2.33 -2.19 0.67; O 129: 2.11 -0.85 1.89; O 89: -3.37 -1.12 -1.46; Ga 40: -0.71 0.81 -3.74; In 11: 1.93 -0.77 -2.73; O 87: 2.55 -2.07 -1.19; Ga 12: 1.51 -3.24 -0.16; O 97: 0.63 -3.21 1.61; In 10: -3.06 -0.98 2.25; In 9: 1.53 2.76 -2.06; Ga 47: -1.17 -3.10 1.87; O 125: -2.22 -3.35 -1.97; O 164: -1.40 -1.79 3.14; O 147: 3.55 1.09 1.14; O 81: -1.62 2.36 -3.29; Ga 29: -2.69 2.91 -1.82; Ga 43: -4.06 1.57 0.60; O 115: 1.13 1.18 -3.69; Ga 55: 1.50 -2.25 2.95; Ga 49: 1.25 2.82 3.14; Ga 33: -0.63 -2.29 -4.45", "about_this_form": ["In r²SCAN this form's highest filled level lies over the conduction edge or within 0.3 eV of it, so in a larger cell the band may take its electrons."], "electrons": "one more than O²⁻, OH⁻, H⁻ and H₂ need", "energy_over_the_mean_of_the_two_neighbouring_charges'_forms_in_HSE06_in_dft,_which_is_positive_if_this_form_is_never_the_stable_one_eV": 1.26, "spin's_spread": {"r²SCAN": 0.056, "LAK": 0.054, "HSE06": 0.048}, "atom_with_the_most_spin_in_its_sphere": {"r²SCAN": "Ga 37", "LAK": "Ga 37", "HSE06": "Ga 37"}, "nuclei,_which_are_any_H_and_the_atoms_with_the_most_spin_or_contact_density": [{"nucleus": "¹H of atom 180", "neighbours_(and_how_many_O_each_metal_has)": "Ga at 1.84 Å (5 O); nearest O at 2.57 and 2.64 Å; H at 0.884 Å", "spin_in_s,_p_and_d": {"r²SCAN": "0.043 0.007 0.000", "LAK": "0.045 0.007 0.000", "HSE06": "0.045 0.007 0.000"}, "isotropic_coupling_MHz": {"r²SCAN": 171, "LAK": 176, "HSE06": 177}, "principal_values_MHz": {"r²SCAN": [157, 158, 200], "LAK": [160, 161, 206], "HSE06": [162, 162, 206]}}, {"nucleus": "¹H of atom 179", "neighbours_(and_how_many_O_each_metal_has)": "Ga at 1.96 Å (4 O); nearest O at 2.62 and 2.63 Å; H at 0.884 Å", "spin_in_s,_p_and_d": {"r²SCAN": "0.040 0.006 0.000", "LAK": "0.041 0.007 0.000", "HSE06": "0.042 0.007 0.000"}, "isotropic_coupling_MHz": {"r²SCAN": 159, "LAK": 159, "HSE06": 166}, "principal_values_MHz": {"r²SCAN": [144, 146, 186], "LAK": [143, 145, 188], "HSE06": [150, 153, 194]}}, {"nucleus": "⁶⁹Ga of atom 37", "neighbours": "O at 1.85, 1.90, 1.99, 2.04 and 2.29 Å; H at 1.84 Å; nearest metal Ga at 2.77 Å", "from_the_defect_Å": 1.84, "in_the_perfect_film": "O at 1.82, 1.83, 1.90, 2.15 and 2.26 Å; nearest metal Ga at 2.90 Å", "moved_from_there_Å": 0.66, "spin_in_s,_p_and_d": {"r²SCAN": "0.065 0.057 0.016", "LAK": "0.065 0.058 0.016", "HSE06": "0.068 0.062 0.018"}, "isotropic_coupling_MHz": {"r²SCAN": 1270, "LAK": 1261, "HSE06": 1309}, "principal_values_MHz": {"r²SCAN": [1226, 1233, 1350], "LAK": [1214, 1220, 1349], "HSE06": [1263, 1269, 1396]}}, {"nucleus": "⁶⁹Ga of atom 16", "neighbours": "O at 1.88, 1.89, 1.93 and 1.94 Å; H at 1.96 Å; nearest metal Ga at 2.93 Å", "from_the_defect_Å": 1.96, "in_the_perfect_film": "O at 1.89, 1.90, 1.93, 1.95 and 2.07 Å; nearest metal Ga at 2.83 Å", "moved_from_there_Å": 0.23, "spin_in_s,_p_and_d": {"r²SCAN": "0.047 0.045 0.015", "LAK": "0.047 0.046 0.015", "HSE06": "0.047 0.048 0.017"}, "isotropic_coupling_MHz": {"r²SCAN": 923, "LAK": 918, "HSE06": 905}, "principal_values_MHz": {"r²SCAN": [887, 890, 993], "LAK": [878, 880, 995], "HSE06": [868, 870, 978]}}, {"nucleus": "¹⁷O of atom 158", "neighbours_(and_how_many_O_each_metal_has)": "Ga at 1.93 Å (4 O), Ga at 2.17 Å (6 O), In at 2.19 Å (6 O), In at 2.36 Å (6 O)", "from_the_defect_Å": 2.62, "in_the_perfect_film": "Ga at 1.93 Å (5 O), Ga at 2.08 Å (6 O), In at 2.16 Å (6 O), In at 2.40 Å (6 O)", "moved_from_there_Å": 0.1, "spin_in_s,_p_and_d": {"r²SCAN": "0.005 0.041 0.000", "LAK": "0.005 0.044 0.000", "HSE06": "0.005 0.040 0.000"}, "isotropic_coupling_MHz": {"r²SCAN": -45.7, "LAK": -46.9, "HSE06": -44.8}, "principal_values_MHz": {"r²SCAN": [-37.4, -37.5, -62.0], "LAK": [-38.8, -38.8, -63.1], "HSE06": [-36.4, -36.6, -61.2]}}, {"nucleus": "¹⁷O of atom 89", "neighbours_(and_how_many_O_each_metal_has)": "Ga at 1.83 Å (4 O), Ga at 1.90 Å (5 O), Ga at 1.98 Å (6 O)", "from_the_defect_Å": 2.98, "in_the_perfect_film": "Ga at 1.86 Å (4 O), Ga at 1.90 Å (5 O), Ga at 2.01 Å (6 O)", "moved_from_there_Å": 0.33, "spin_in_s,_p_and_d": {"r²SCAN": "0.006 0.028 0.000", "LAK": "0.005 0.031 0.000", "HSE06": "0.006 0.028 0.000"}, "isotropic_coupling_MHz": {"r²SCAN": -51.2, "LAK": -50.5, "HSE06": -49.8}, "principal_values_MHz": {"r²SCAN": [-45.5, -45.6, -62.6], "LAK": [-44.6, -44.6, -62.3], "HSE06": [-43.9, -44.1, -61.5]}}, {"nucleus": "⁶⁹Ga of atom 49", "neighbours": "O at 1.83, 1.85, 1.86 and 1.93 Å; nearest metal In at 3.00 Å", "from_the_defect_Å": 4.41, "in_the_perfect_film": "O at 1.82, 1.85, 1.87 and 1.93 Å; nearest metal In at 3.05 Å", "moved_from_there_Å": 0.1, "spin_in_s,_p_and_d": {"r²SCAN": "0.009 0.005 0.001", "LAK": "0.008 0.005 0.001", "HSE06": "0.008 0.005 0.001"}, "isotropic_coupling_MHz": {"r²SCAN": 183, "LAK": 163, "HSE06": 154}, "principal_values_MHz": {"r²SCAN": [179, 180, 190], "LAK": [159, 159, 170], "HSE06": [150, 150, 161]}}, {"nucleus": "⁶⁹Ga of atom 33", "neighbours": "O at 1.83, 1.83, 1.85 and 1.97 Å; nearest metal Ga at 3.04 Å", "from_the_defect_Å": 4.5, "in_the_perfect_film": "O at 1.83, 1.84, 1.85 and 1.97 Å; nearest metal Ga at 3.07 Å", "moved_from_there_Å": 0.12, "spin_in_s,_p_and_d": {"r²SCAN": "0.003 0.002 0.000", "LAK": "0.002 0.002 0.001", "HSE06": "0.002 0.002 0.000"}, "isotropic_coupling_MHz": {"r²SCAN": 53.5, "LAK": 46.0, "HSE06": 41.8}, "principal_values_MHz": {"r²SCAN": [51.9, 52.1, 56.4], "LAK": [44.3, 44.4, 49.2], "HSE06": [40.3, 40.5, 44.7]}}], "ESR_pattern's_standard_deviation_mT": {"whole": {"r²SCAN": 64.1, "LAK": 63.2, "HSE06": 64.3}, "without_the_nucleus_that_adds_most": {"r²SCAN": 39.1, "LAK": 38.0, "HSE06": 37.3}}, "run_times": ["r²SCAN single point with spin, and hyperfine couplings, in VASP (181 atoms): 1,757 s on 16 vCPUs (Intel Xeon).", "LAK single point with spin, and hyperfine couplings, in VASP (181 atoms): 1,808 s on 16 vCPUs (AMD EPYC).", "HSE06 single point with spin, and hyperfine couplings, in VASP (181 atoms): 2,623 s on 32 vCPUs (AMD EPYC)."]}